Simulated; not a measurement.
{"pair": "I–W", "atomic_numbers": [53, 74], "series": ["Short-range repulsion between I and another atom", "Short-range repulsion between W and another atom"], "about": "The energy of two neutral atoms as they're pushed together, over that of the separate atoms in the same method. It sets how an ion scatters and slows in plasma etching, sputtering and implantation. Each value is that of the lowest electronic state found with the nuclei at rest. A real collision can be too fast to stay in that state, and can eject electrons, and in a solid the neighbours change the last few eV.", "method": "All-electron calculations in PySCF, spin-unrestricted, with scalar relativity (spin-free X2C), Gaussian nuclei, density fitting and no spin–orbit coupling. The basis is Dyall's uncontracted all-electron triple-zeta one, to which we added even-tempered diffuse functions, and d and f functions in its gaps. It has no counterpoise correction. Of the functionals, r²SCAN is the main one, and only ωB97M-V has a term for dispersion.", "search": "At each distance r²SCAN searched the spins and the numbers of filled σ, π, δ and φ orbitals, in the like double-zeta basis, with real orbitals and the symmetry C2v. It moved one electron at a time, tried the neighbouring distances' configurations and orbitals, and tried opposite spins on the two atoms. The other methods ranked up to twelve of its configurations within 2 eV of its lowest, in that basis. Its own lowest few and each of theirs were then run in the triple-zeta basis, where each method gives its lowest. They all start from r²SCAN's orbitals, so they can miss a state that it puts higher or lacks, as where Hartree–Fock would part the two spins further, or slide into another of the same symmetry. No solution's stability was tested, so one may be a saddle point, and too high. For each free atom, up to eight within 2 eV were run in every method. A d-block atom was also run from every high-spin filling of its s and d orbitals, and of their hybrids. Under about 100 eV, Hartree–Fock then made a like search of its own for the pair, and gives the lower of its two results. MP2 and CCSD(T) weren't run on that search's states.", "correlated_methods": "CCSD(T) is unrestricted MP2 in the triple-zeta basis, plus the difference between CCSD(T) and MP2 in the double-zeta one, without its highest empty orbitals. For the pair it's the lowest over the configurations that are lowest in r²SCAN, ωB97M-V or MP2. A run with an amplitude over 0.6 has broken down, and isn't counted, for the pair or for an atom. CCSD(T) also needs the same Hartree–Fock determinant in both bases. So under 100 eV it isn't given where a jump in the difference between their MP2 correlation energies suggests otherwise, as at about 0.2% of points. MP2 and CCSD(T) correlate the outer 45 of the 127 electrons, and are given only at distances where a gap still lies between those and the rest. In MP2 tests of four heavy pairs that freeze shallow shells, that raised the repulsion by up to 4% at 20 to 110 eV, and by up to 16% at a few eV.", "formulas": "ZBL, Kr–C and Molière aren't calculations of this pair. They're the general screened Coulomb formulas that simulators of sputtering and implantation use, with the last two on Firsov's screening length, as in SDTrimSP's manual (Mutzke et al., report IPP 2019-02).", "numerical_checks": "A sample of 89 pairs was searched again, about twice as widely. Atoms with open d shells are the hardest to search, and there is one such atom in 39 of those pairs, and two in 14. Of the sample's 1845 distances, the second search was over 0.05 eV lower at 5 (at worst by 0.08 eV, for Mg–La at 2.2 Å, or 4% of its energy of 2.11 eV), and the first at 4 (at worst by 0.12 eV, for Br–Zr at 2 Å, or 7.1% of its energy of -1.67 eV). At 24 test geometries of 12 pairs, a much finer grid, exact integrals on the same density, and dropping fewer nearly dependent functions each moved r²SCAN's repulsion by at most 0.004 eV, and at most 0.7%.", "lab_check": "This sort of pair hasn't been checked against measurements, which we have only for pairs of noble gases. Pairs of noble gases missed our check against 26 curves of 14 pairs, which were fitted to the scattering of fast beams between 1954 and 1974, and mostly come from one review (Leonas, Sov. Phys. Usp. 15, 266 (1973)). At the middles of those curves, from 0.4 to 78 eV, r²SCAN's closest approach is off by a mean 5.4% (the mark was 5%, the signed mean is +3.7% and the worst 13%), CCSD(T)'s by 5.4% and the ZBL formula's by 9.7%. In its changes between pairs, of a mean 0.61 Å, r²SCAN is off by 21% (the mark was a third), with the right sign in 219 of the 222 over 0.1 Å.", "doubts": ["All the methods lack spin–orbit coupling, which is strong in W. In rough tests of six pairs with W, Pt, Pb or Bi (smeared r²SCAN without spin, in the double-zeta basis), it raised the repulsion by 8 to 48% at 2 to 5 eV, and moved it by up to 5% near 35 eV, and by at most 0.6% over 200 eV. So the last few eV are probably too low, and the free atom's spin needn't be the real one's."], "free_atoms_in_r²SCAN": {"I": {"spin": 1, "highest_filled_level_eV": -7.0}, "W": {"spin": 6, "highest_filled_level_eV": -4.3}}, "energies_eV": [{"distance_Å": 0.4, "r²SCAN": 8448.0, "LDA": 8426.2, "PBE0": 8442.6, "ωB97M-V": 8447.2, "Hartree–Fock": 8457.2, "ZBL": 9394.1, "Kr–C": 8174.2, "Molière": 9915.1}, {"distance_Å": 0.45, "r²SCAN": 5843.2, "LDA": 5825.9, "PBE0": 5839.8, "ωB97M-V": 5843.5, "Hartree–Fock": 5852.2, "ZBL": 6614.4, "Kr–C": 5681.9, "Molière": 7159.6}, {"distance_Å": 0.5, "r²SCAN": 4177.7, "LDA": 4163.5, "PBE0": 4175.4, "ωB97M-V": 4178.6, "Hartree–Fock": 4186.8, "ZBL": 4764.5, "Kr–C": 4039.5, "Molière": 5247.7}, {"distance_Å": 0.6, "r²SCAN": 2293.9, "LDA": 2282.7, "PBE0": 2292.8, "ωB97M-V": 2295.2, "Hartree–Fock": 2305.1, "MP2": 2293.5, "CCSD(T)": 2296.7, "ZBL": 2606.0, "Kr–C": 2153.3, "Molière": 2910.5}, {"distance_Å": 0.7, "r²SCAN": 1315.6, "LDA": 1306.4, "PBE0": 1315.1, "ωB97M-V": 1316.9, "Hartree–Fock": 1327.2, "MP2": 1313.4, "CCSD(T)": 1317.2, "ZBL": 1502.8, "Kr–C": 1210.4, "Molière": 1663.3}, {"distance_Å": 0.8, "r²SCAN": 780.2, "LDA": 772.6, "PBE0": 780.1, "ωB97M-V": 781.3, "Hartree–Fock": 790.9, "MP2": 777.8, "CCSD(T)": 781.3, "ZBL": 901.7, "Kr–C": 706.4, "Molière": 970.9}, {"distance_Å": 0.9, "r²SCAN": 483.9, "LDA": 477.5, "PBE0": 483.9, "ωB97M-V": 484.8, "Hartree–Fock": 493.4, "MP2": 481.7, "CCSD(T)": 484.6, "ZBL": 558.4, "Kr–C": 423.4, "Molière": 575.8}, {"distance_Å": 1.0, "r²SCAN": 310.5, "LDA": 304.8, "PBE0": 310.5, "ωB97M-V": 311.1, "Hartree–Fock": 319.0, "MP2": 308.4, "CCSD(T)": 311.0, "ZBL": 355.3, "Kr–C": 258.8, "Molière": 345.8}, {"distance_Å": 1.1, "r²SCAN": 202.7, "LDA": 197.7, "PBE0": 202.7, "ωB97M-V": 203.2, "Hartree–Fock": 210.9, "MP2": 200.6, "CCSD(T)": 203.1, "ZBL": 231.4, "Kr–C": 160.5, "Molière": 209.7}, {"distance_Å": 1.2, "r²SCAN": 134.1, "LDA": 129.7, "PBE0": 134.1, "ωB97M-V": 134.5, "Hartree–Fock": 141.8, "MP2": 132.1, "CCSD(T)": 134.3, "ZBL": 154.0, "Kr–C": 100.7, "Molière": 128.3}, {"distance_Å": 1.3, "r²SCAN": 89.91, "LDA": 85.96, "PBE0": 89.98, "ωB97M-V": 90.44, "Hartree–Fock": 97.16, "MP2": 87.8, "CCSD(T)": 89.9, "ZBL": 104.4, "Kr–C": 63.71, "Molière": 79.01}, {"distance_Å": 1.4, "r²SCAN": 60.52, "LDA": 57.06, "PBE0": 60.57, "ωB97M-V": 60.88, "Hartree–Fock": 65.87, "MP2": 58.71, "CCSD(T)": 60.41, "ZBL": 72.08, "Kr–C": 40.59, "Molière": 48.96}, {"distance_Å": 1.5, "r²SCAN": 39.79, "LDA": 36.69, "PBE0": 39.81, "ωB97M-V": 39.99, "Hartree–Fock": 44.63, "MP2": 38.12, "CCSD(T)": 39.54, "ZBL": 50.53, "Kr–C": 26.01, "Molière": 30.49}, {"distance_Å": 1.6, "r²SCAN": 25.84, "LDA": 23.11, "PBE0": 25.7, "ωB97M-V": 25.74, "Hartree–Fock": 29.97, "MP2": 24.39, "CCSD(T)": 25.52, "ZBL": 35.93, "Kr–C": 16.75, "Molière": 19.07}, {"distance_Å": 1.8, "r²SCAN": 9.653, "LDA": 7.447, "PBE0": 9.563, "ωB97M-V": 9.462, "Hartree–Fock": 12.72, "MP2": 8.548, "CCSD(T)": 9.278, "ZBL": 18.83, "Kr–C": 7.029, "Molière": 7.548}, {"distance_Å": 2.0, "r²SCAN": 1.959, "LDA": 0.562, "PBE0": 2.0, "ωB97M-V": 2.114, "Hartree–Fock": 4.392, "MP2": 1.432, "CCSD(T)": 1.956, "ZBL": 10.25, "Kr–C": 2.988, "Molière": 3.024}, {"distance_Å": 2.2, "r²SCAN": -1.464, "LDA": -2.474, "PBE0": -1.423, "ωB97M-V": -1.334, "Hartree–Fock": 0.446, "MP2": -1.789, "CCSD(T)": -1.457, "ZBL": 5.742, "Kr–C": 1.283, "Molière": 1.224}, {"distance_Å": 2.4, "r²SCAN": -2.795, "LDA": -3.595, "PBE0": -2.756, "ωB97M-V": -2.721, "Hartree–Fock": -1.282, "MP2": -2.973, "CCSD(T)": -2.779, "ZBL": 3.285, "Kr–C": 0.556, "Molière": 0.5}], "closest_approach": {"about": "The turning point of a head-on collision with that energy in the centre-of-mass frame, by interpolating each method's energies.", "values": [{"energy_eV": 1, "distance_Å": {"r²SCAN": 2.041, "LDA": 1.981, "PBE0": 2.044, "ωB97M-V": 2.049, "Hartree–Fock": 2.16, "MP2": 2.019, "CCSD(T)": 2.042, "ZBL": 2.844, "Kr–C": 2.259, "Molière": 2.245}, "formulas'_errors_in_%_of_r²SCAN's_distance": {"ZBL": 39.3, "Kr–C": 10.7, "Molière": 10.0}, "of_the_methods_but_Hartree–Fock": {"spread_in_%_of_r²SCAN's_distance": 3.3, "against_ZBL": "all stop the atoms closer together"}}, {"energy_eV": 3, "distance_Å": {"r²SCAN": 1.961, "LDA": 1.909, "PBE0": 1.962, "ωB97M-V": 1.966, "Hartree–Fock": 2.054, "MP2": 1.94, "CCSD(T)": 1.96, "ZBL": 2.433, "Kr–C": 1.999, "Molière": 2.002}, "formulas'_errors_in_%_of_r²SCAN's_distance": {"ZBL": 24.1, "Kr–C": 1.9, "Molière": 2.1}, "of_the_methods_but_Hartree–Fock": {"spread_in_%_of_r²SCAN's_distance": 2.9, "against_ZBL": "all stop the atoms closer together"}}, {"energy_eV": 10, "distance_Å": {"r²SCAN": 1.794, "LDA": 1.754, "PBE0": 1.792, "ωB97M-V": 1.79, "Hartree–Fock": 1.851, "MP2": 1.773, "CCSD(T)": 1.787, "ZBL": 2.008, "Kr–C": 1.718, "Molière": 1.739}, "formulas'_errors_in_%_of_r²SCAN's_distance": {"ZBL": 12.0, "Kr–C": -4.2, "Molière": -3.0}, "of_the_methods_but_Hartree–Fock": {"spread_in_%_of_r²SCAN's_distance": 2.2, "against_ZBL": "all stop the atoms closer together"}}, {"energy_eV": 30, "distance_Å": {"r²SCAN": 1.566, "LDA": 1.544, "PBE0": 1.565, "ωB97M-V": 1.566, "Hartree–Fock": 1.6, "MP2": 1.554, "CCSD(T)": 1.564, "ZBL": 1.654, "Kr–C": 1.468, "Molière": 1.503}, "formulas'_errors_in_%_of_r²SCAN's_distance": {"ZBL": 5.6, "Kr–C": -6.3, "Molière": -4.0}, "of_the_methods_but_Hartree–Fock": {"spread_in_%_of_r²SCAN's_distance": 1.4, "against_ZBL": "all stop the atoms closer together"}}, {"energy_eV": 100, "distance_Å": {"r²SCAN": 1.273, "LDA": 1.263, "PBE0": 1.273, "ωB97M-V": 1.275, "Hartree–Fock": 1.292, "MP2": 1.268, "CCSD(T)": 1.273, "ZBL": 1.311, "Kr–C": 1.201, "Molière": 1.251}, "formulas'_errors_in_%_of_r²SCAN's_distance": {"ZBL": 3.0, "Kr–C": -5.6, "Molière": -1.7}, "of_the_methods_but_Hartree–Fock": {"spread_in_%_of_r²SCAN's_distance": 0.9, "against_ZBL": "all stop the atoms closer together"}}, {"energy_eV": 300, "distance_Å": {"r²SCAN": 1.008, "LDA": 1.004, "PBE0": 1.008, "ωB97M-V": 1.008, "Hartree–Fock": 1.015, "MP2": 1.006, "CCSD(T)": 1.008, "ZBL": 1.039, "Kr–C": 0.97, "Molière": 1.028}, "formulas'_errors_in_%_of_r²SCAN's_distance": {"ZBL": 3.1, "Kr–C": -3.8, "Molière": 2.0}, "of_the_methods_but_Hartree–Fock": {"spread_in_%_of_r²SCAN's_distance": 0.5, "against_ZBL": "all stop the atoms closer together"}}, {"energy_eV": 1000, "distance_Å": {"r²SCAN": 0.752, "LDA": 0.75, "PBE0": 0.751, "ωB97M-V": 0.752, "Hartree–Fock": 0.754, "MP2": 0.751, "CCSD(T)": 0.752, "ZBL": 0.779, "Kr–C": 0.735, "Molière": 0.794}, "formulas'_errors_in_%_of_r²SCAN's_distance": {"ZBL": 3.7, "Kr–C": -2.2, "Molière": 5.7}, "of_the_methods_but_Hartree–Fock": {"spread_in_%_of_r²SCAN's_distance": 0.2, "against_ZBL": "all stop the atoms closer together"}}, {"energy_eV": 3000, "distance_Å": {"r²SCAN": 0.554, "LDA": 0.553, "PBE0": 0.554, "ωB97M-V": 0.554, "Hartree–Fock": 0.554, "ZBL": 0.576, "Kr–C": 0.546, "Molière": 0.595}, "formulas'_errors_in_%_of_r²SCAN's_distance": {"ZBL": 4.0, "Kr–C": -1.4, "Molière": 7.4}, "of_the_methods_but_Hartree–Fock": {"spread_in_%_of_r²SCAN's_distance": 0.1, "against_ZBL": "all stop the atoms closer together"}}]}, "momentum_transfer_cross_section": {"about": "The classical scattering integral of 1 − cos θ over the impact area, at that energy in the centre-of-mass frame, by our own quadrature. A calculated curve counts only where it's positive, so the pair's attraction is left out. The nuclear stopping is the energy that the moving atom loses to one at rest, integrated over the impact area, and so is that area times half its loss in a head-on collision. It's for the elements' mean masses, and leaves out electronic stopping.", "values": [{"energy_eV": 100, "area_Å²": {"r²SCAN": 5.87, "LDA": 5.77, "PBE0": 5.87, "ωB97M-V": 5.88, "Hartree–Fock": 6.05, "MP2": 5.81, "CCSD(T)": 5.87, "ZBL": 6.19, "Kr–C": 5.11, "Molière": 5.47}, "formulas'_errors_in_%_of_r²SCAN's_area": {"ZBL": 5.4, "Kr–C": -13.1, "Molière": -6.8}, "nuclear_stopping": {"I on W": {"energy_in_the_laboratory_eV": 169, "eV_Å²": {"r²SCAN": 480.0, "ZBL": 506.0}}, "W on I": {"energy_in_the_laboratory_eV": 245, "eV_Å²": {"r²SCAN": 695.0, "ZBL": 733.0}}}}, {"energy_eV": 300, "area_Å²": {"r²SCAN": 3.77, "LDA": 3.73, "PBE0": 3.77, "ωB97M-V": 3.77, "Hartree–Fock": 3.83, "MP2": 3.75, "CCSD(T)": 3.77, "ZBL": 3.95, "Kr–C": 3.41, "Molière": 3.78}, "formulas'_errors_in_%_of_r²SCAN's_area": {"ZBL": 4.9, "Kr–C": -9.5, "Molière": 0.3}, "nuclear_stopping": {"I on W": {"energy_in_the_laboratory_eV": 507, "eV_Å²": {"r²SCAN": 923.0, "ZBL": 968.0}}, "W on I": {"energy_in_the_laboratory_eV": 735, "eV_Å²": {"r²SCAN": 1340.0, "ZBL": 1400.0}}}}, {"energy_eV": 1000, "area_Å²": {"r²SCAN": 2.14, "LDA": 2.13, "PBE0": 2.14, "ωB97M-V": 2.14, "Hartree–Fock": 2.15, "MP2": 2.13, "CCSD(T)": 2.14, "ZBL": 2.28, "Kr–C": 2.02, "Molière": 2.34}, "formulas'_errors_in_%_of_r²SCAN's_area": {"ZBL": 6.8, "Kr–C": -5.3, "Molière": 9.3}, "nuclear_stopping": {"I on W": {"energy_in_the_laboratory_eV": 1690, "eV_Å²": {"r²SCAN": 1750.0, "ZBL": 1860.0}}, "W on I": {"energy_in_the_laboratory_eV": 2449, "eV_Å²": {"r²SCAN": 2530.0, "ZBL": 2700.0}}}}, {"energy_eV": 3000, "area_Å²": {"r²SCAN": 1.2, "LDA": 1.2, "PBE0": 1.2, "ωB97M-V": 1.2, "Hartree–Fock": 1.2, "ZBL": 1.29, "Kr–C": 1.16, "Molière": 1.37}, "formulas'_errors_in_%_of_r²SCAN's_area": {"ZBL": 7.5, "Kr–C": -3.6, "Molière": 14.2}, "nuclear_stopping": {"I on W": {"energy_in_the_laboratory_eV": 5071, "eV_Å²": {"r²SCAN": 2940.0, "ZBL": 3160.0}}, "W on I": {"energy_in_the_laboratory_eV": 7346, "eV_Å²": {"r²SCAN": 4260.0, "ZBL": 4580.0}}}}]}, "electronic_states": {"about": "In r²SCAN. The screening is the energy as a share of the bare nuclei's repulsion. The spin is the excess of electrons with one spin over those with the other, or 2S. Where S² is well over S(S + 1), the determinant mixes several spin states, and its spin needn't be the true ground state's. Other methods' spins are given where their lowest configuration's differs. A dipole is positive if the second atom's end is. The next configuration's energy is over the lowest's, and is given only where one that was run lies within 1 eV. It has to differ in its numbers of σ, π, δ or φ electrons, or of doubly filled orbitals.", "values": [{"distance_Å": 0.4, "screening": 0.0598, "electrons": "43 σ, 52 π, 24 δ, 8 φ", "spin": 1, "S²": 0.76, "highest_filled_level_eV": -5.24, "dipole_D": 1.84, "starts_tried": 14}, {"distance_Å": 0.45, "screening": 0.0466, "electrons": "44 σ, 52 π, 24 δ, 7 φ", "spin": 1, "S²": 1.09, "highest_filled_level_eV": -4.97, "dipole_D": 2.65, "next_configuration_eV": 0.75, "starts_tried": 19}, {"distance_Å": 0.5, "screening": 0.037, "electrons": "45 σ, 52 π, 24 δ, 6 φ", "spin": 1, "S²": 1.75, "highest_filled_level_eV": -5.82, "dipole_D": 3.55, "spin_in_other_methods": {"LDA": 3, "PBE0": 3, "ωB97M-V": 3, "Hartree–Fock": 3}, "next_configuration_eV": 0.85, "starts_tried": 22}, {"distance_Å": 0.6, "screening": 0.0244, "electrons": "46 σ, 52 π, 24 δ, 5 φ", "spin": 1, "S²": 0.75, "highest_filled_level_eV": -4.17, "dipole_D": -1.46, "starts_tried": 13}, {"distance_Å": 0.7, "screening": 0.0163, "electrons": "46 σ, 53 π, 24 δ, 4 φ", "spin": 1, "S²": 0.77, "highest_filled_level_eV": -2.47, "dipole_D": -4.91, "next_configuration_eV": 0.8, "starts_tried": 16}, {"distance_Å": 0.8, "screening": 0.0111, "electrons": "46 σ, 53 π, 24 δ, 4 φ", "spin": 1, "S²": 0.76, "highest_filled_level_eV": -2.98, "dipole_D": -4.51, "starts_tried": 13}, {"distance_Å": 0.9, "screening": 0.00771, "electrons": "46 σ, 53 π, 24 δ, 4 φ", "spin": 1, "S²": 0.76, "highest_filled_level_eV": -3.54, "dipole_D": -3.98, "spin_in_other_methods": {"Hartree–Fock": 3}, "next_configuration_eV": 0.45, "starts_tried": 12}, {"distance_Å": 1.0, "screening": 0.0055, "electrons": "46 σ, 53 π, 24 δ, 4 φ", "spin": 1, "S²": 0.76, "highest_filled_level_eV": -3.77, "dipole_D": -3.12, "spin_in_other_methods": {"Hartree–Fock": 3}, "next_configuration_eV": 0.46, "starts_tried": 10}, {"distance_Å": 1.1, "screening": 0.00395, "electrons": "46 σ, 53 π, 24 δ, 4 φ", "spin": 1, "S²": 0.76, "highest_filled_level_eV": -3.74, "dipole_D": -2.15, "spin_in_other_methods": {"Hartree–Fock": 3}, "next_configuration_eV": 0.91, "starts_tried": 14}, {"distance_Å": 1.2, "screening": 0.00285, "electrons": "46 σ, 53 π, 24 δ, 4 φ", "spin": 1, "S²": 0.77, "highest_filled_level_eV": -3.7, "dipole_D": -1.55, "next_configuration_eV": 0.9, "starts_tried": 16}, {"distance_Å": 1.3, "screening": 0.00207, "electrons": "47 σ, 52 π, 24 δ, 4 φ", "spin": 1, "S²": 0.75, "highest_filled_level_eV": -3.96, "dipole_D": -1.67, "spin_in_other_methods": {"Hartree–Fock": 3}, "next_configuration_eV": 0.42, "starts_tried": 18}, {"distance_Å": 1.4, "screening": 0.0015, "electrons": "48 σ, 52 π, 23 δ, 4 φ", "spin": 1, "S²": 0.76, "highest_filled_level_eV": -3.88, "dipole_D": -0.36, "spin_in_other_methods": {"Hartree–Fock": 5}, "next_configuration_eV": 0.19, "starts_tried": 23}, {"distance_Å": 1.5, "screening": 0.00106, "electrons": "48 σ, 52 π, 23 δ, 4 φ", "spin": 1, "S²": 0.76, "highest_filled_level_eV": -3.75, "dipole_D": -0.06, "spin_in_other_methods": {"Hartree–Fock": 5}, "next_configuration_eV": 0.31, "starts_tried": 20}, {"distance_Å": 1.6, "screening": 0.000732, "electrons": "48 σ, 53 π, 22 δ, 4 φ", "spin": 3, "S²": 3.77, "highest_filled_level_eV": -3.89, "dipole_D": 0.23, "spin_in_other_methods": {"Hartree–Fock": 5, "MP2": 1}, "next_configuration_eV": 0.08, "starts_tried": 21}, {"distance_Å": 1.8, "screening": 0.000308, "electrons": "47 σ, 54 π, 22 δ, 4 φ", "spin": 5, "S²": 8.77, "highest_filled_level_eV": -4.05, "dipole_D": 0.86, "spin_in_other_methods": {"LDA": 3, "PBE0": 3, "ωB97M-V": 3, "MP2": 3, "CCSD(T)": 3}, "next_configuration_eV": 0.04, "starts_tried": 19}, {"distance_Å": 2.0, "screening": 6.94e-05, "electrons": "47 σ, 54 π, 22 δ, 4 φ", "spin": 5, "S²": 8.77, "highest_filled_level_eV": -4.17, "dipole_D": 1.22, "spin_in_other_methods": {"LDA": 3, "ωB97M-V": 3}, "next_configuration_eV": 0.48, "starts_tried": 17}, {"distance_Å": 2.2, "screening": -5.7e-05, "electrons": "47 σ, 54 π, 22 δ, 4 φ", "spin": 5, "S²": 8.77, "highest_filled_level_eV": -4.42, "dipole_D": 1.67, "next_configuration_eV": 0.85, "starts_tried": 16}, {"distance_Å": 2.4, "screening": -0.000119, "electrons": "47 σ, 54 π, 22 δ, 4 φ", "spin": 5, "S²": 8.77, "highest_filled_level_eV": -4.73, "dipole_D": 2.26, "starts_tried": 16}]}, "convergence_with_the_basis": [{"distance_Å": 0.6, "r²SCAN_eV": {"double_zeta": 2325.1, "triple_zeta": 2293.9, "quadruple_zeta": 2284.0}, "triple_over_quadruple_in_%": 0.4}, {"distance_Å": 1.0, "r²SCAN_eV": {"double_zeta": 317.0, "triple_zeta": 310.5, "quadruple_zeta": 308.1}, "triple_over_quadruple_in_%": 0.8}, {"distance_Å": 1.6, "r²SCAN_eV": {"double_zeta": 26.26, "triple_zeta": 25.84, "quadruple_zeta": 25.61}, "triple_over_quadruple_in_%": 0.9}, {"distance_Å": 2.0, "r²SCAN_eV": {"double_zeta": 2.002, "triple_zeta": 1.959, "quadruple_zeta": 1.923}, "triple_over_quadruple_in_%": 1.9}], "against_VASP": {"about": "How close VASP's PAW files can come. These are other runs than those above: r²SCAN without spin and with Fermi smearing of 0.3 eV, for the pair and its atoms, so that both codes treat spin and occupations alike. The values are free energies. VASP had its PBE-made files, a cubic box of 11 Å and the stated cutoff. Its error is against PySCF with all electrons, and includes those of its frozen cores, its overlapping spheres, its cutoff and its box, and that of PySCF's basis. The box's reached 3.5% in tests with Cs, at 3 eV. VASP's error is given as a percentage only where the all-electron repulsion is over 3 eV. A null is a run that didn't converge or finish, as VASP's may not where its spheres overlap far.", "values": [{"distance_Å": 1.1, "all_electrons_eV": 200.1, "VASP_eV": {"I and W at 400 eV": 79.57, "I and W_sv at 400 eV": 109.3, "I_sv_GW and W_sv_GW at 900 eV": 215.7}, "error_in_%": {"I and W at 400 eV": -60.2, "I and W_sv at 400 eV": -45.4, "I_sv_GW and W_sv_GW at 900 eV": 7.8}}, {"distance_Å": 1.2, "all_electrons_eV": 131.5, "VASP_eV": {"I and W at 400 eV": 63.27, "I and W_sv at 400 eV": 80.85, "I_sv_GW and W_sv_GW at 900 eV": 138.4}, "error_in_%": {"I and W at 400 eV": -51.9, "I and W_sv at 400 eV": -38.5, "I_sv_GW and W_sv_GW at 900 eV": 5.2}}, {"distance_Å": 1.3, "all_electrons_eV": 87.59, "VASP_eV": {"I and W at 400 eV": 50.55, "I and W_sv at 400 eV": 60.25, "I_sv_GW and W_sv_GW at 900 eV": 90.35}, "error_in_%": {"I and W at 400 eV": -42.3, "I and W_sv at 400 eV": -31.2, "I_sv_GW and W_sv_GW at 900 eV": 3.1}}, {"distance_Å": 1.4, "all_electrons_eV": 58.02, "VASP_eV": {"I and W at 400 eV": 39.34, "I and W_sv at 400 eV": 44.15, "I_sv_GW and W_sv_GW at 900 eV": 59.21}, "error_in_%": {"I and W at 400 eV": -32.2, "I and W_sv at 400 eV": -23.9, "I_sv_GW and W_sv_GW at 900 eV": 2.1}}, {"distance_Å": 1.5, "all_electrons_eV": 37.45, "VASP_eV": {"I and W at 400 eV": 28.88, "I and W_sv at 400 eV": 31.04, "I_sv_GW and W_sv_GW at 900 eV": 38.06}, "error_in_%": {"I and W at 400 eV": -22.9, "I and W_sv at 400 eV": -17.1, "I_sv_GW and W_sv_GW at 900 eV": 1.6}}, {"distance_Å": 1.6, "all_electrons_eV": 23.5, "VASP_eV": {"I and W at 400 eV": 19.79, "I and W_sv at 400 eV": 20.72, "I_sv_GW and W_sv_GW at 900 eV": 23.8}, "error_in_%": {"I and W at 400 eV": -15.8, "I and W_sv at 400 eV": -11.8, "I_sv_GW and W_sv_GW at 900 eV": 1.3}}, {"distance_Å": 1.8, "all_electrons_eV": 7.711, "VASP_eV": {"I and W at 400 eV": 6.945, "I and W_sv at 400 eV": 7.203, "I_sv_GW and W_sv_GW at 900 eV": 7.748}, "error_in_%": {"I and W at 400 eV": -9.9, "I and W_sv at 400 eV": -6.6, "I_sv_GW and W_sv_GW at 900 eV": 0.5}}, {"distance_Å": 2.0, "all_electrons_eV": 0.637, "VASP_eV": {"I and W at 400 eV": 0.392, "I and W_sv at 400 eV": 0.509, "I_sv_GW and W_sv_GW at 900 eV": 0.618}}, {"distance_Å": 2.2, "all_electrons_eV": -2.29, "VASP_eV": {"I and W at 400 eV": -2.391, "I and W_sv at 400 eV": -2.333, "I_sv_GW and W_sv_GW at 900 eV": -2.308}}, {"distance_Å": 2.4, "all_electrons_eV": -3.244, "VASP_eV": {"I and W at 400 eV": -3.28, "I and W_sv at 400 eV": -3.254, "I_sv_GW and W_sv_GW at 900 eV": -3.251}}]}, "run_times": ["a free atom's levels in PySCF, in r²SCAN and then Hartree–Fock, to choose its frozen core, 2 runs (1 atoms): 10 to 18 s each on 16 vCPUs (AMD EPYC).", "all-electron runs of a free atom in PySCF: a search of its configurations in r²SCAN, and then LDA, PBE0, ωB97M-V, Hartree–Fock, MP2 and CCSD(T), 2 runs (1 atoms): 57 to 309 s each on 16 vCPUs (AMD EPYC).", "all-electron runs of the pair at each distance in PySCF: a search of its configurations in r²SCAN, and then LDA, PBE0, ωB97M-V, Hartree–Fock, MP2 and CCSD(T) (2 atoms): 14,372 s on 32 vCPUs (AMD EPYC).", "a search of the pair's configurations, in all-electron Hartree–Fock in PySCF (2 atoms): 3,484 s on 32 vCPUs (AMD EPYC).", "all-electron runs of a free atom in PySCF, from each high-spin filling of its s and d orbitals: r²SCAN, LDA, PBE0, ωB97M-V, Hartree–Fock, MP2 and CCSD(T) (1 atoms): 292 s on 16 vCPUs (Intel Xeon).", "all-electron r²SCAN single points without spin in PySCF, of the pair and its atoms (2 atoms): 377 s on 16 vCPUs (AMD EPYC)."]}